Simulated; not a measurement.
{"formula": "Ca2YBiO6", "space_group": "R3", "property": "Seebeck coefficient against doping and temperature", "of": {"carriers": "holes"}, "method": {"name": "Boltzmann equation at a constant relaxation time, on HSE06's bands with spin–orbit coupling", "program": "The DFT code and BoltzTraP2 26.3.1", "known_error": "In our only tests with gaps over 1 eV in r²SCAN, on three oxides and TiCoSb, whose gaps reach 2.2 eV, it fell short of all 14 measured coefficients, typically by a third. Our tests had bands that were fitted to HSE06's levels at fewer k-points."}, "notes": ["Each mass is that of one parabolic band with as many holes and the same conductivity or Seebeck coefficient.", "The values without an axis are for grains of all orientations side by side.", "While one sign of carrier conducts, the coefficient depends on how the relaxation time changes with energy, and not on its length. The second set of values has scattering in proportion to the density of states, which in doped crystals missed measurements by more, nearly always falling short, and sometimes had the wrong sign.", "Doping only moves the Fermi level in the static crystal's bands, which is crude at 10²¹ per cm³. Phonon drag and polarons are left out, and whether the crystal can be so doped or so heated isn't calculated.", "The remaining notes are on the crystal's structure and ground state.", "The gap in r²SCAN is typically 20 to 30% too narrow, by our tests."], "caution": "Some of these results are doubtful; see the notes after them.", "structure": {"cell": {"a": 5.77, "c": 14.835}, "sites": [["Ca", "3a", 0, 0, 0], ["Ca", "3a", 0, 0, 0.4981], ["Y", "3a", 0, 0, 0.2212], ["Bi", "3a", 0, 0, 0.7152], ["O", "9b", 0.0594, 0.3415, 0.7849], ["O", "9b", 0.0678, 0.7001, 0.2893]], "relaxed_in": "r²SCAN", "starting_structure": "a calculated one from the Alexandria database"}, "values": {"net_doping_per_cm3": [1e+18, 1e+19, 1e+20, 1e+21], "seebeck_coefficient_microvolt_per_K": {"300 K": [824, 625, 427, 229], "600 K": [879, 681, 482, 284], "900 K": [914, 716, 518, 319]}, "seebeck_coefficient_with_scattering_by_density_of_states_microvolt_per_K": {"300 K": [794, 595, 398, 204], "600 K": [873, 674, 476, 280], "900 K": [916, 717, 519, 321]}, "seebeck_coefficient_by_axis_microvolt_per_K": {"a": {"300 K": [825, 627, 428, 230], "600 K": [874, 676, 477, 278], "900 K": [906, 708, 510, 311]}, "c": {"300 K": [821, 622, 424, 227], "600 K": [888, 690, 491, 294], "900 K": [927, 729, 530, 333]}}, "conductivity_over_relaxation_time_1e18_per_ohm_m_s": {"300 K": [0.0045, 0.045, 0.45, 4.3], "600 K": [0.003, 0.03, 0.3, 2.9], "900 K": [0.0024, 0.024, 0.24, 2.3]}, "conductivity_over_relaxation_time_by_axis_1e18_per_ohm_m_s": {"a": {"300 K": [0.0044, 0.044, 0.44, 4.2], "600 K": [0.0029, 0.029, 0.29, 2.8], "900 K": [0.0022, 0.022, 0.22, 2.1]}, "c": {"300 K": [0.0048, 0.048, 0.48, 4.5], "600 K": [0.0032, 0.032, 0.32, 3.1], "900 K": [0.0027, 0.027, 0.27, 2.6]}}, "fermi_level_below_the_valence_band_top_eV": {"300 K": [-0.19, -0.14, -0.08, -0.01], "600 K": [-0.44, -0.32, -0.2, -0.08], "900 K": [-0.7, -0.52, -0.34, -0.16]}, "conductivity_mass_in_electron_masses": {"300 K": [6.2, 6.2, 6.2, 6.6], "600 K": [9.4, 9.4, 9.4, 9.7], "900 K": [12, 12, 12, 12]}, "seebeck_mass_in_electron_masses": {"300 K": [13, 13, 13, 12], "600 K": [9.9, 9.9, 9.9, 9.6], "900 K": [8.7, 8.7, 8.7, 8.5]}, "highest_power_factor_over_relaxation_time_1e10_W_per_m_K2_s": {"300 K": 23, "600 K": 23, "900 K": 24}, "doping_at_that_power_factor_per_cm3": {"300 K": 1e+21, "600 K": 1e+21, "900 K": 1e+21}, "seebeck_coefficient_at_that_power_factor_microvolt_per_K": {"300 K": 229, "600 K": 284, "900 K": 319}, "gap_of_these_bands_eV": 3.83}, "ground_state": {"method": "r²SCAN", "program": "dft", "energy_above_hull_meV_per_atom": 0, "magnetic_order": "none"}, "notes_on_the_results": {"notes": ["The holes are so heavy that they may hop rather than move in bands, which the calculation assumes.", "HSE06's levels were calculated at every k-point. A rough fit to them, from r²SCAN's bands, served only to choose the first of those k-points.", "The bands have a gap of 3.83 eV, against a gap of 2.82 eV in r²SCAN with spin–orbit coupling.", "Within 0.3 eV of their top, the valence bands have maxima at the zone-boundary point k = (0.5, 0, 0.5) (3 valleys), at the zone-boundary point k = (0.5, 0, 0.5) (3 valleys, in one spin–orbit branch, 0.07 eV lower), at the zone-boundary point k = (0, 0, 1.5) (one valley, in one spin–orbit branch, 0.09 eV lower), at the zone-boundary point k = (0, 0, 1.5) (one valley, in one spin–orbit branch, 0.11 eV lower) and further off at other points. Here k is in the reciprocal axes of the conventional cell. Valleys with a barrier of under 15 meV between them count as one. Where the coupling parts the spins, a valley that is named for a point may lie beside it. Where two bands cross, the interpolation can make the crossing look like a valley.", "The sums count the calculated bands' states within 1.2 eV of the band edges, with BoltzTraP2's limit on the Fermi function's argument (fd._FD_XMAX) set to 60. For the second set, our script finds the mean squared velocity at each energy in bins of 0.005 meV, on up to eight randomly shifted k-meshes.", "BoltzTraP2 interpolated the bands from 146 k-points that symmetry leaves distinct, and misses further points near the edges by about 2 meV. As a check, the sums were repeated with those further points in the interpolation, with other random shifts. That changes the given tables of Seebeck coefficients and conductivities by 2% or less, with a coefficient's size taken as at least 86 μV/K and at most 500.", "The highest power factor is sought among the dopings of 10¹⁷ to 10²¹ per cm³ that give the coefficient the carriers' own sign, and leave the Fermi level within 0.5 eV of the gap. At 300, 600 and 900 K it is still rising at one of those limits."]}, "run_times": {"this_property": ["r²SCAN+SOC single point with band energies, 3 runs (10 atoms, 4×4×4 k-mesh): from 15 s (bands at 56 k-points) to 22 s (bands at 89 k-points) on 16 vCPUs (AMD EPYC), summing to 55 s.", "r²SCAN+SOC single point with band energies (10 atoms, 4×4×4 k-mesh, bands at 6 k-points): 21 s on 4 vCPUs (AMD EPYC).", "Gaussian-process model of a hybrid's correction to the bands, 4 runs: 2 to 4 s each on 4 vCPUs (AMD EPYC), summing to 11 s.", "HSE06+SOC single point with band energies, 3 runs (10 atoms, 3×3×3 k-mesh, light settings): from 91 s (bands at 20 k-points) to 2.2 min (bands at 28 k-points) on 16 vCPUs (AMD EPYC), summing to 5.3 min.", "HSE06+SOC single point with band energies (10 atoms, 3×3×3 k-mesh, bands at 203 k-points, light settings): 10 min on 16 vCPUs (Intel Xeon).", "BoltzTraP2, band interpolation and Boltzmann transport, 2 runs (10 atoms, 24 bands): 1.8 min (146 irreducible k-points) and 1.9 min (186 irreducible k-points) on 4 vCPUs (AMD EPYC).", "BoltzTraP2, band interpolation and search for valleys (10 atoms, 24 bands, 146 irreducible k-points): 8 s on 4 vCPUs (AMD EPYC).", "Together these used 4.8 vCPU-hours."]}}